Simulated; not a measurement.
{"step": "the O vacancy + H₂ → 2 H on its cations", "site": "a vacancy of O", "place": "0.1 Å into the amorphous HfO₂ from interface 2, the first interface of SiO₂ with HfO₂", "stack": "HfO₂/SiO₂ on Si(001)", "series": ["the reactions of one O vacancy (at O249, a vacancy of O) in a stack of HfO₂/SiO₂ on Si(001), by the reagent", "the step the O vacancy + H₂ → 2 H on its cations, at the O vacancy of amorphous HfO₂ in a stack of HfO₂/SiO₂ on Si(001), by its depth at interface 2, the first interface of SiO₂ with HfO₂", "the O vacancy + H₂ → 2 H on its cations, at the vacancy that O249 leaves in a stack of HfO₂/SiO₂ on Si(001), and in stacks of the same bonding, by the high-κ layer's share of Zr"], "model": "The clean cell has 289 atoms and is 10.9 × 10.9 Å in the plane. It repeats 16 Å of Si, 6 Å of amorphous SiO₂, 10 Å of amorphous HfO₂ and 6 Å of amorphous SiO₂, with no vacuum. The cell is a periodic stack of 16 Å of Si(001), at its own r²SCAN lattice in the plane, and 10 Å of amorphous HfO₂, of about 9.5 g/cm³, with 6 Å of amorphous SiO₂ between them on each side. The channel's two faces have 24 Si–O and 4 Si–H bonds, and 2 Si–Si between their own atoms. The film has just enough oxygen to close every shell. The learned potentials NEP89 and PET-MAD melted the film and cooled it over about 160 ps, with restraints that kept the faces' chosen bonds, the layers and a small dipole, and kept it from crystallising. It was chosen from several such quenches for a clean gap and a weak field in the channel, in r²SCAN. r²SCAN made and undid 24 defects in it, to let it settle, and relaxed its atoms and its period. A real interface has many local structures, and this is only one model.", "method": "Plane-wave PAW DFT in our DFT code, with waves that fade out about a cutoff of 510 eV and end at 561, the one k-point (¼, ¼, ¼) and 0.01 eV of Gaussian smearing. A model of springs sketched routes for this step, with its possible partners and the sides from which they meet. PET-MAD and another learned potential followed those, and proposed 2 routes. The meta-GGA r²SCAN took a single point at each one's top, and relaxed the ends of each, with all atoms free in a fixed lattice. It ran a climbing-image nudged elastic band of five inner images on 1 of them. The screened hybrid HSE06 then relaxed that route's ends and band again. The values in the double range-separated hybrid HISS are single points on HSE06's structures. The values in r²SCAN+rVV10 and the GGA RPBE are single points on r²SCAN's structures. The periodic images of each stage's fitted dipole are removed by this study's own model of layered dielectrics. Every functional's start, top and end were solved with a search for lower electronic states. This is one step at one site of one model, and another mechanism can be lower. The energies have no vibrations, tunnelling or temperature.", "known_errors": "Against 10 measured activation energies of H₂'s reaction with dangling bonds and of the H's loss, with zero-point terms, HSE06 was 0.35 eV off on average (16% of their size). That missed our marks, but beat predicting no change between like cases. The others' mean misses were: HISS 0.36 eV (17%), r²SCAN 0.39 eV (18%). At the Si and Ge of a channel, its barriers counted from H₂ in the gas were on average 0.33 eV too low (21%), and its energies to free an H atom 0.48 eV too high (18%). Some of the measured barriers count from H₂ dissolved in the oxide, which could move that first error by 0.1 eV (6%) either way. Those are all in Si, SiGe, SiC or SiO₂, and no other material's, passivant's or step's energy was checked. In 162 cases drawn at random, a wider search from another seed found a top over 0.1 eV lower in r²SCAN for 11, by up to 1.05 eV (65% of its barrier). In 124 cases, VASP's r²SCAN barrier on the same structures differed by 0.01 eV on average (0.9%). A site alone was relaxed once from the clean stack's structure, with no search for lower forms. ", "conventions": "The reaction energy is the end's less the start's. Each is this route's own local minimum, with the reactants or the products side by side, and their lowest form can lie well under it. Atoms keep their numbers in the clean stack, but for added ones and the site's own H, which follow those, and z runs across the layers. Each near atom is given in one periodic image, so a bond may cross the cell's edge. An IAO charge is an atom's charge in our DFT code's intrinsic atomic orbitals.", "bonds_in_HSE06": {"broken": ["Hf239–O286", "Hf245–H290", "H290–H291"], "formed": ["O190–Hf230", "Hf230–H291", "Hf260–H291", "Si269–H290"]}, "barrier_eV": {"HSE06": 0.24, "HISS": 0.29}, "reverse_barrier_eV": {"HSE06": 2.01, "HISS": 2.28}, "reaction_energy_eV": {"HSE06": -1.77, "HISS": -2.0}, "paths": {"HSE06": {"distance_along_it_angstrom": [0.0, 0.99, 2.06, 3.12, 3.86, 4.86, 5.97], "uncorrected_energy_eV": [0.0, 0.24, -1.03, -1.62, -1.71, -1.71, -1.77], "lengths_angstrom": {"O190–Hf230": [3.03, 2.9, 2.78, 2.5, 2.45, 2.41, 2.38], "Hf230–H290": [2.89, 2.37, 2.1, 2.2, 2.28, 2.85, 3.25], "Hf230–H291": [3.64, 3.04, 2.74, 2.12, 2.08, 2.05, 2.03], "Hf239–O286": [2.51, 2.48, 2.52, 2.51, 2.53, 2.74, 3.1], "Hf245–H290": [2.19, 2.56, 3.38, 3.88, 3.98, 4.1, 3.98], "Hf260–H291": [2.87, 2.54, 2.27, 2.18, 2.11, 2.2, 2.18], "Si269–H290": [2.25, 1.87, 1.49, 1.47, 1.47, 1.46, 1.46], "H290–H291": [0.77, 0.91, 1.7, 1.85, 1.92, 2.0, 1.98]}}}, "electrons_in_HSE06": {"gap of Si, eV": 1.13, "start": {"iao_charges": {"H290": -0.06, "H291": 0.11, "Si269": 1.13, "Hf230": 1.34, "Hf260": 1.58}, "localised orbitals over the valence edge of Si": [{"eV": -1.05, "spin": "both", "filling": 1.0, "largest_shares": {"Si269": 0.25, "Hf230": 0.1, "H290": 0.07, "O252": 0.06}}]}, "top": {"iao_charges": {"H290": -0.01, "H291": -0.12, "Si269": 1.26, "Hf230": 1.39, "Hf260": 1.59}, "localised orbitals over the valence edge of Si": [{"eV": -0.93, "spin": "both", "filling": 1.0, "largest_shares": {"Si269": 0.17, "H291": 0.14, "H290": 0.14, "Hf230": 0.07}}]}, "end": {"iao_charges": {"H290": -0.23, "H291": -0.28, "Si269": 1.56, "Hf230": 1.46, "Hf260": 1.57}}}, "ends_in_HSE06": {"start": [{"atom": "H290", "bonds_angstrom": {"H291": 0.772, "Hf245": 2.192}, "bond_angles_degrees": [86.5]}, {"atom": "H291", "bonds_angstrom": {"H290": 0.772}}, {"atom": "Si269", "bonds_angstrom": {"O163": 1.59, "O242": 1.66, "O252": 1.756}, "bond_angles_degrees": [97.0, 111.2, 115.3]}, {"atom": "Hf230", "bonds_angstrom": {"O265": 2.027, "O130": 2.053, "O277": 2.078, "O139": 2.202, "O158": 2.238, "O252": 2.346}}, {"atom": "Hf260", "bonds_angstrom": {"O221": 1.925, "O190": 2.014, "O259": 2.014, "O183": 2.08, "O158": 2.201}}], "end": [{"atom": "H290", "bonds_angstrom": {"Si269": 1.465, "Hf260": 2.379}, "bond_angles_degrees": [147.2]}, {"atom": "H291", "bonds_angstrom": {"Hf230": 2.028, "Hf245": 2.123, "Hf260": 2.175}, "bond_angles_degrees": [98.1, 99.9, 102.7]}, {"atom": "Si269", "bonds_angstrom": {"H290": 1.465, "O163": 1.568, "O242": 1.626, "O252": 1.663}, "bond_angles_degrees": [99.2, 101.9, 110.4, 112.5, 113.1, 120.0]}, {"atom": "Hf230", "bonds_angstrom": {"O130": 2.018, "H291": 2.028, "O265": 2.033, "O277": 2.152, "O252": 2.222, "O139": 2.288, "O158": 2.371, "O190": 2.382}}, {"atom": "Hf260", "bonds_angstrom": {"O221": 1.923, "O183": 1.99, "O259": 2.046, "O190": 2.083, "H291": 2.175, "O158": 2.31, "H290": 2.379}}]}, "near_atoms_in_HSE06_angstrom": {"start": {"H291": [0.6, 0.09, -0.13], "H290": [-0.18, 0.09, -0.14], "Hf245": [-0.06, -0.55, 1.96], "O183": [0.69, -2.06, 0.42], "O264": [1.95, 1.23, -0.62], "O163": [-0.34, 2.21, -0.89], "O284": [0.95, 1.28, 1.96], "Hf260": [-0.9, -2.23, -0.91], "O158": [-1.67, -1.57, 1.04], "Si269": [-1.53, 1.32, -1.45], "O265": [-1.78, 0.89, 1.99], "Hf216": [1.01, 2.7, 0.42], "O221": [0.12, -1.67, -2.45], "Hf230": [-2.99, 0.17, 0.53], "O234": [1.78, -1.09, 2.63], "Si135": [3.38, 0.67, -0.35], "O190": [-2.74, -1.91, -1.65], "O252": [-2.84, 2.18, -0.66], "O242": [-1.57, 1.34, -3.11], "O259": [-0.55, -4.21, -0.99], "O139": [-4.23, 0.21, -1.28], "O130": [-4.05, -1.51, 1.06], "Si217": [-0.04, -1.93, -4.03], "Si175": [-0.77, 1.06, -4.52], "O129": [-0.5, -0.53, -4.71], "Si282": [-4.18, -1.26, -1.97], "O277": [-4.67, 1.08, 1.34], "O142": [-3.8, -0.29, 3.58], "O262": [-1.41, 4.47, -2.39], "Hf255": [5.42, -0.62, 2.24], "Hf239": [3.59, 5.33, -0.02], "O286": [-5.28, 3.86, -0.18]}, "top, those over 0.1 Å from the start": {"H291": [0.0, 0.0, 0.0], "H290": [-0.8, 0.16, -0.39], "Si269": [-1.56, 1.45, -1.51], "O190": [-2.7, -1.82, -1.58]}, "end, those over 0.1 Å from the start": {"H291": [-0.95, -0.08, 0.06], "H290": [-0.75, 0.06, -1.91], "Hf245": [-0.16, -0.52, 1.98], "O183": [0.82, -1.71, 0.41], "O163": [-0.23, 2.39, -1.08], "Hf260": [-0.71, -2.05, -0.83], "O158": [-1.64, -1.86, 1.28], "Si269": [-1.21, 1.46, -1.88], "O265": [-1.91, 0.8, 2.05], "O221": [0.18, -1.95, -2.53], "Hf230": [-2.93, -0.03, 0.5], "O234": [1.71, -1.06, 2.73], "O190": [-2.68, -1.58, -1.3], "O252": [-2.61, 1.58, -0.99], "O242": [-1.44, 1.69, -3.47], "O259": [-0.5, -4.09, -0.78], "O139": [-4.5, 0.09, -1.15], "O130": [-4.04, -1.58, 1.16], "Si217": [-0.03, -2.01, -4.11], "Si175": [-0.62, 1.08, -4.74], "Si282": [-4.21, -1.32, -1.84], "O142": [-3.88, -0.28, 3.66], "O262": [-1.43, 4.65, -2.2], "Hf239": [3.44, 5.39, 0.07], "O286": [-4.93, 3.6, -0.13]}}, "run_times": ["r²SCAN relaxation in our DFT code (289 atoms): 156 s on 16 vCPUs (AMD EPYC).", "r²SCAN single point with a search for lower states in our DFT code (289 atoms): 184 s on 32 vCPUs (AMD EPYC).", "sketches of the reaction's routes from a model of springs: 3 s on 2 vCPUs (AMD EPYC).", "searches for saddles and their ends with a learned potential, and not DFT (290 atoms): 85 s on one shared H100.", "r²SCAN single point in our DFT code, 2 runs (290 atoms): 78 to 178 s each on 16 vCPUs (AMD EPYC, Intel Xeon).", "r²SCAN relaxation of a reaction's end in our DFT code, 4 runs (290 atoms): 265 to 1,323 s each on 16 vCPUs (AMD EPYC, Intel Xeon, Intel Xeon 6975P-C).", "search of the reaction's routes with the learned potential PET-MAD (290 atoms): 823 s on 16 vCPUs (Intel Xeon).", "r²SCAN elastic band in our DFT code (290 atoms): 957 s on 32 vCPUs (AMD EPYC).", "r²SCAN single point with a search for lower states in our DFT code, 4 runs (288 to 290 atoms): 19 to 28 s each on one H100.", "r²SCAN relaxation of a reaction's end in our DFT code (288 atoms): 17 s on one H100.", "HSE06 relaxation in our DFT code (289 atoms): 481 s on 32 vCPUs (AMD EPYC).", "HSE06 single point with a search for lower states in our DFT code, 5 runs (288 to 290 atoms): 74 to 89 s each on one H100.", "HSE06 relaxation of a reaction's end in our DFT code, 3 runs (288 to 290 atoms): 24 to 39 s each on one H100.", "HSE06 elastic band in our DFT code (290 atoms): 196 s on one H100.", "HISS single point with a search for lower states in our DFT code, 4 runs (288 to 290 atoms): 94 to 109 s each on one H100.", "HISS single point with a search for lower states in our DFT code (289 atoms): 100 s on one H200.", "RPBE single point with a search for lower states in our DFT code, 4 runs (288 to 290 atoms): 13 to 17 s each on one H100.", "RPBE single point with a search for lower states in our DFT code (289 atoms): 114 s on 32 vCPUs (AMD EPYC).", "r²SCAN+rVV10 single point with a search for lower states in our DFT code, 4 runs (288 to 290 atoms): 15 to 18 s each on one H100.", "r²SCAN+rVV10 single point with a search for lower states in our DFT code (289 atoms): 104 s on 32 vCPUs (AMD EPYC).", "r²SCAN displacements of hydrogen in our DFT code, 3 runs (290 atoms): 674 to 1,687 s each on 16 vCPUs (AMD EPYC, Intel Xeon)."]}